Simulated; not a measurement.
{"formula": "ZrTe5", "space_group": "Cmcm", "property": "shifts of the vibrations at Γ with pressure", "method": {"name": "harmonic modes at Γ, from force constants by displacements in r²SCAN+rVV10, in cells with 2% less and more volume, with the shape and atoms relaxed", "program": "The DFT code, with our own scripts for the modes and their slopes", "known_error": "In our only test on a metal, Sb, the slope was nearly twice the measured one, while in 14 insulators without moments, half of 62 measured slopes, all under 10 cm⁻¹ per GPa, were met within 0.4."}, "notes": ["A Grüneisen parameter is −d ln ν/d ln V, and a slope is that times the frequency over the bulk modulus, both at zero pressure and 0 K.", "Under 50 cm⁻¹ neither a Grüneisen parameter nor a slope counts as a value, since a small error in the forces can change them much.", "In our tests, two codes' Grüneisen parameters differed by up to 0.15 for lines above 170 cm⁻¹, and mostly by up to 0.4 for those from 90 to 150, and none under 90 was compared. For a line near 90 cm⁻¹ that pressure softens fast, they were −5.9 and −4.4.", "The k-points can move a metal's low modes far: in our tests a denser mesh raised one by half in one metal, and made a large imaginary one real in another.", "The values leave out spin–orbit coupling."], "caution": "Some of these results are doubtful; see the notes after them.", "values": {"highest_mode_slope_cm-1_per_GPa": 3.1, "highest_mode_gruneisen_parameter": 0.29, "least_gruneisen_parameter_of_modes_from_50_cm-1": -0.25, "modes": [{"frequency_cm-1": 21, "symmetry": "B1u", "allowed_in": "infrared", "gruneisen_parameter": null, "slope_cm-1_per_GPa": null, "kinetic_energy_and_motion": "Te 100%"}, {"frequency_cm-1": 37, "symmetry": "B1g", "allowed_in": "Raman", "gruneisen_parameter": null, "slope_cm-1_per_GPa": null, "kinetic_energy_and_motion": "Te 82%, Zr 18%"}, {"frequency_cm-1": 38, "symmetry": "Ag", "allowed_in": "Raman", "gruneisen_parameter": null, "slope_cm-1_per_GPa": null, "kinetic_energy_and_motion": "Te 84%, Zr 16%"}, {"frequency_cm-1": 42, "symmetry": "Au", "allowed_in": "neither Raman nor infrared", "gruneisen_parameter": null, "slope_cm-1_per_GPa": null, "kinetic_energy_and_motion": "Te 100%"}, {"frequency_cm-1": 44, "symmetry": "B3u", "allowed_in": "infrared", "gruneisen_parameter": null, "slope_cm-1_per_GPa": null, "kinetic_energy_and_motion": "Te 95%; stretches Te–Te"}, {"frequency_cm-1": 44, "symmetry": "B3g", "allowed_in": "Raman", "gruneisen_parameter": null, "slope_cm-1_per_GPa": null, "kinetic_energy_and_motion": "Te 97%"}, {"frequency_cm-1": 54, "symmetry": "B1u", "allowed_in": "infrared", "gruneisen_parameter": 1.2, "slope_cm-1_per_GPa": 3.0, "kinetic_energy_and_motion": "Te 97%; stretches Te–Te"}, {"frequency_cm-1": 65, "symmetry": "B2g", "allowed_in": "Raman", "gruneisen_parameter": 1.1, "slope_cm-1_per_GPa": 3.2, "kinetic_energy_and_motion": "Te 100%; stretches Te–Te"}, {"frequency_cm-1": 73, "symmetry": "B2u", "allowed_in": "infrared", "gruneisen_parameter": 1.1, "slope_cm-1_per_GPa": 3.6, "kinetic_energy_and_motion": "Te 94%"}, {"frequency_cm-1": 77, "symmetry": "B1u", "allowed_in": "infrared", "gruneisen_parameter": 1.5, "slope_cm-1_per_GPa": 5.4, "kinetic_energy_and_motion": "Te 97%"}, {"frequency_cm-1": 77, "symmetry": "Au", "allowed_in": "neither Raman nor infrared", "gruneisen_parameter": 1.0, "slope_cm-1_per_GPa": 3.4, "kinetic_energy_and_motion": "Te 100%"}, {"frequency_cm-1": 78, "symmetry": "B3g", "allowed_in": "Raman", "gruneisen_parameter": 1.0, "slope_cm-1_per_GPa": 3.7, "kinetic_energy_and_motion": "Te 87%"}, {"frequency_cm-1": 81, "symmetry": "B2g", "allowed_in": "Raman", "gruneisen_parameter": 0.8, "slope_cm-1_per_GPa": 3.0, "kinetic_energy_and_motion": "Te 100%"}, {"frequency_cm-1": 82, "symmetry": "B3u", "allowed_in": "infrared", "gruneisen_parameter": 1.2, "slope_cm-1_per_GPa": 4.6, "kinetic_energy_and_motion": "Te 99%; stretches Te–Te"}, {"frequency_cm-1": 95, "symmetry": "B3g", "allowed_in": "Raman", "gruneisen_parameter": 0.6, "slope_cm-1_per_GPa": 2.4, "kinetic_energy_and_motion": "Te 97%; stretches Te–Te"}, {"frequency_cm-1": 96, "symmetry": "B1g", "allowed_in": "Raman", "gruneisen_parameter": 0.7, "slope_cm-1_per_GPa": 3.1, "kinetic_energy_and_motion": "Te 100%"}, {"frequency_cm-1": 104, "symmetry": "B2u", "allowed_in": "infrared", "gruneisen_parameter": 0.9, "slope_cm-1_per_GPa": 4.1, "kinetic_energy_and_motion": "Te 100%"}, {"frequency_cm-1": 107, "symmetry": "B1u", "allowed_in": "infrared", "gruneisen_parameter": 0.8, "slope_cm-1_per_GPa": 3.9, "kinetic_energy_and_motion": "Te 100%"}, {"frequency_cm-1": 115, "symmetry": "Ag", "allowed_in": "Raman", "gruneisen_parameter": 0.7, "slope_cm-1_per_GPa": 3.7, "kinetic_energy_and_motion": "Te 98%"}, {"frequency_cm-1": 116, "symmetry": "B2u", "allowed_in": "infrared", "gruneisen_parameter": 0.7, "slope_cm-1_per_GPa": 3.9, "kinetic_energy_and_motion": "Te 98%"}, {"frequency_cm-1": 119, "symmetry": "B3g", "allowed_in": "Raman", "gruneisen_parameter": 0.2, "slope_cm-1_per_GPa": 1.2, "kinetic_energy_and_motion": "Te 99%"}, {"frequency_cm-1": 120, "symmetry": "Ag", "allowed_in": "Raman", "gruneisen_parameter": 0.3, "slope_cm-1_per_GPa": 1.8, "kinetic_energy_and_motion": "Te 99%"}, {"frequency_cm-1": 126, "symmetry": "B1g", "allowed_in": "Raman", "gruneisen_parameter": 0.6, "slope_cm-1_per_GPa": 3.1, "kinetic_energy_and_motion": "Te 100%; stretches Te–Te"}, {"frequency_cm-1": 147, "symmetry": "Ag", "allowed_in": "Raman", "gruneisen_parameter": 0.6, "slope_cm-1_per_GPa": 4.1, "kinetic_energy_and_motion": "Te 95%; stretches Te–Te"}, {"frequency_cm-1": 167, "symmetry": "B3g", "allowed_in": "Raman", "gruneisen_parameter": 0.7, "slope_cm-1_per_GPa": 5.2, "kinetic_energy_and_motion": "Te 98%; stretches Te–Te"}, {"frequency_cm-1": 180, "symmetry": "B3u", "allowed_in": "infrared", "gruneisen_parameter": 0.59, "slope_cm-1_per_GPa": 4.9, "kinetic_energy_and_motion": "Zr 82%, Te 18%"}, {"frequency_cm-1": 181, "symmetry": "B1g", "allowed_in": "Raman", "gruneisen_parameter": 0.61, "slope_cm-1_per_GPa": 5.1, "kinetic_energy_and_motion": "Zr 82%, Te 18%"}, {"frequency_cm-1": 181, "symmetry": "Ag", "allowed_in": "Raman", "gruneisen_parameter": -0.25, "slope_cm-1_per_GPa": -2.1, "kinetic_energy_and_motion": "Te 82%, Zr 18%; stretches Te–Te"}, {"frequency_cm-1": 184, "symmetry": "B2u", "allowed_in": "infrared", "gruneisen_parameter": -0.1, "slope_cm-1_per_GPa": -0.9, "kinetic_energy_and_motion": "Te 76%, Zr 24%; stretches Te–Te"}, {"frequency_cm-1": 209, "symmetry": "B3g", "allowed_in": "Raman", "gruneisen_parameter": 0.59, "slope_cm-1_per_GPa": 5.7, "kinetic_energy_and_motion": "Zr 79%, Te 21%"}, {"frequency_cm-1": 213, "symmetry": "B1u", "allowed_in": "infrared", "gruneisen_parameter": 0.58, "slope_cm-1_per_GPa": 5.7, "kinetic_energy_and_motion": "Zr 81%, Te 19%"}, {"frequency_cm-1": 230, "symmetry": "B2u", "allowed_in": "infrared", "gruneisen_parameter": 0.27, "slope_cm-1_per_GPa": 2.8, "kinetic_energy_and_motion": "Zr 55%, Te 45%"}, {"frequency_cm-1": 234, "symmetry": "Ag", "allowed_in": "Raman", "gruneisen_parameter": 0.29, "slope_cm-1_per_GPa": 3.1, "kinetic_energy_and_motion": "Zr 58%, Te 42%"}], "bulk_modulus_GPa": 22, "percent_change_of_axes_for_1_percent_of_volume": {"a": 0.15, "b": 0.64, "c": 0.2}}, "structure": {"cell": {"a": 4.022, "b": 14.792, "c": 13.675}, "sites": [["Zr", "4c", 0, 0.1821, 0.25], ["Te", "4c", 0, 0.8324, 0.25], ["Te", "8f", 0, 0.2888, 0.0656], ["Te", "8f", 0, 0.4319, 0.6493]], "relaxed_in": "r²SCAN+rVV10", "starting_structure": "a calculated one from the Materials Project"}, "ground_state": {"method": "r²SCAN+rVV10", "program": "dft", "energy_above_hull_meV_per_atom": 0, "magnetic_order": "none"}, "notes_on_the_results": {"notes": ["If it's really a metal, free electrons largely hide the infrared lines.", "In its harmonic spectrum, by frozen waves, a mode at Γ or on the zone's boundary is too soft, beside the calculation's noise, to be sure of its frequency or that it's real.", "The remaining notes are on the crystal's structure and ground state.", "The ground state's bands, in r²SCAN+rVV10, touch or overlap only slightly, and that functional can close a real gap."]}, "run_times": {"this_property": ["r²SCAN+rVV10 relaxation in a fixed cell, 6 runs (12 atoms, 96 k-points): from 11 s (1 step) to 23 s (5 steps) on 16 vCPUs (AMD EPYC), summing to 1.8 min.", "r²SCAN+rVV10 finite-difference Γ-point phonons with their ground state, 3 runs (12 atoms, 240 k-points): 11 to 13 min each on 16 vCPUs (AMD EPYC), summing to 36 min.", "Together these used 10 vCPU-hours."]}}